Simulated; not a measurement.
{"material": "amorphous SiO₂/largely crystalline HfO₂ with an oxide layer of 75% Ca and 25% Ti", "family": "dipole layers between amorphous silica and largely crystalline hafnia", "design": {"dopant": "Ti", "codopant": "Ca", "share": 75}, "added_cations_1e14_per_cm2": {"Ca": 5.44, "Ti": 1.81}, "method": "Learned potentials made this structure. NEP89 quenched the two films, and PET-MAD relaxed them, and then, with every mass set to 25 u, melted the middle of the stack at 5000 K, held it at 3200 K for 4.5 ps, cooled it to 1400 K in 9 ps and then to 100 K, and relaxed it. r²SCAN at 500 eV (PAW, Γ point, dipole correction) then relaxed it for up to 12 steps, towards 0.12 eV/Å. Atoms tagged 0 stayed where the potentials put them, and those tagged 2 moved as one body. The undoped stacks' and crystalline oxides' values were calculated beforehand in the DFT code, with the same PAW files. A threshold shift is the vacuum step of a blank, which is the same stack with a layer of HfO₂, less this stack's.", "check_against_measurements": "This method missed its check: for six elements, differences between mean shifts were 0.32 V off, where 0.25 was allowed and predicting no change gives 0.44. That supports a large change's direction, and not its size. The other quantities are unchecked. No measured shift was compared for Ca. Measured with Ti alone, in other stacks: about +0.25 V for 1 nm of its oxide (Maeng et al., Applied Physics Letters 96, 082905, 2010).", "limits": "There is no silicon channel, gate metal or fixed charge, and the layer was put at the interface by hand. The potentials have no explicit long-range electrostatics. PET-MAD's energies favour large dipoles more than r²SCAN's do, so it probably exaggerates differences between layers. The slab's free faces can set its gap. The melt's height is fixed by an assumed volume for each oxide, which the added thickness mostly repeats.", "note": "This is one small glass. Its step scatters from glass to glass by 0.6 to 1.2 V, depending on the layer, so only the mean of many is a prediction. A state's shares are as the DFT code divides it among the atoms, and another division would give other shares.", "zero_of_the_shifts": "The blank only adds HfO₂ to HfO₂, which should shift nothing, yet its vacuum step lies 0.26 ± 0.05 V from that of the stack with no layer, for an unknown cause. So the zero of these shifts is unsure by about that much, and those from the blank were mostly more negative than the measured ones.", "threshold_shift_of_all_cells_V": {"mean": -0.563, "standard_error": 0.072, "cells": 128, "mean_from_the_stack_with_no_layer": -0.298}, "r2SCAN": {"vacuum_step_hafnia_less_silica_eV": -1.56, "slab_gap_eV": 3.281, "highest_filled_state_shares": {"O": 0.93, "Si": 0.05, "Hf": 0.0, "Ca": 0.03, "Ti": 0.0}, "lowest_empty_state_shares": {"O": 0.28, "Si": 0.0, "Hf": 0.15, "Ca": 0.0, "Ti": 0.57}, "threshold_shift_V": 0.098, "largest_force_left_eV_per_angstrom": 0.427, "dopants": {"Ca": {"effective_coordination_number": 4.98, "oxygen_bond_angstrom": 2.386, "share_of_its_oxygens_on_Si": 0.48, "share_of_its_oxygens_on_Hf": 0.61}, "Ti": {"effective_coordination_number": 3.61, "oxygen_bond_angstrom": 1.856, "share_of_its_oxygens_on_Si": 0.11, "share_of_its_oxygens_on_Hf": 0.78}}, "Si_O_Si_bridges": 42, "oxygens_on_one_Si": 12, "O_O_bonds": 0}, "structure_from_the_learned_potentials": {"cell_angstrom": [10.5, 10.5, 29.0], "elements": "O Si O O O O O O O O O O O Si Si Si O O Si Si O O O O Si Si O Si Si O Si O Si O O O O Si O Si Si O O O Si O O O O O Si O O O O O O O Si O Si O Si O O Si Si Si Si O O O Hf O O Hf Hf O O O O O O O O O O O O Hf O O O Hf O Hf O O O O O O Hf O Hf O O Hf Hf Hf O O Hf O O O Hf Hf O O O O Hf O Hf Hf O Hf O Hf O Hf O O Hf Hf O O O Hf O O O Hf Ca O Ca O O Ca O Ca O O Ca O O O Ca O Ti Ti", "tags": "011001110001000011001101111100011001001110000010100101100001111000110011111211222221112122211112112122211122112122221122112121221122211222111212111111111111111111", "positions_angstrom": [[9.02, 7.674, 6.225], [8.272, 8.732, 12.475], [3.298, 6.784, 10.978], [6.569, 7.898, 8.835], [5.704, 0.952, 7.877], [3.358, 6.566, 16.106], [5.086, 6.546, 13.08], [2.626, 1.98, 9.433], [7.184, 9.766, 6.287], [5.627, 4.313, 5.659], [6.888, 3.154, 7.544], [1.24, 3.413, 11.315], [9.786, 10.264, 6.185], [10.114, 6.482, 6.563], [3.222, 9.884, 6.505], [6.782, 3.162, 5.916], [8.304, 7.433, 13.417], [3.523, 8.726, 20.071], [4.653, 4.762, 6.925], [9.652, 3.538, 6.2], [5.773, 6.206, 10.604], [0.867, 6.048, 10.76], [3.261, 10.345, 8.057], [5.879, 2.698, 9.927], [4.765, 7.076, 11.587], [2.25, 6.203, 9.917], [10.386, 1.648, 13.658], [1.24, 9.797, 15.612], [9.175, 4.836, 8.822], [6.327, 1.685, 5.425], [5.993, 0.391, 6.353], [6.787, 10.146, 10.111], [9.429, 0.468, 14.128], [0.166, 2.249, 6.058], [3.303, 5.57, 6.5], [9.911, 4.828, 12.763], [5.41, 5.811, 7.891], [2.508, 6.942, 6.917], [1.957, 10.241, 10.528], [5.321, 2.541, 11.438], [7.673, 8.908, 9.514], [2.224, 7.022, 8.51], [3.272, 8.268, 6.425], [9.987, 6.098, 8.155], [8.67, 9.215, 6.716], [1.891, 0.118, 5.884], [8.396, 8.32, 10.87], [4.352, 3.371, 7.761], [5.176, 0.93, 11.742], [10.084, 5.055, 5.753], [0.534, 0.724, 6.587], [9.585, 4.264, 10.244], [1.067, 7.062, 6.206], [10.151, 10.013, 15.289], [5.91, 3.46, 12.606], [8.748, 9.251, 8.337], [8.274, 3.358, 5.344], [9.363, 3.619, 7.783], [5.638, 2.512, 8.35], [3.792, 3.224, 11.386], [5.885, 9.988, 11.468], [0.704, 5.756, 16.275], [0.159, 4.702, 11.366], [4.597, 10.316, 5.785], [0.81, 0.624, 8.217], [6.348, 6.304, 9.09], [2.534, 3.295, 10.308], [1.831, 6.934, 16.461], [2.168, 0.381, 9.107], [7.698, 5.417, 9.086], [4.895, 8.707, 11.379], [2.649, 4.671, 9.482], [3.252, 1.926, 15.601], [0.248, 5.557, 19.404], [8.885, 10.331, 18.111], [2.025, 0.748, 23.224], [2.019, 6.603, 19.648], [7.643, 5.698, 18.881], [3.774, 7.147, 23.655], [3.774, 9.954, 23.596], [7.273, 9.956, 23.604], [7.276, 1.898, 23.654], [3.775, 4.705, 23.601], [7.104, 2.837, 20.002], [7.421, 8.025, 20.085], [2.458, 5.072, 13.396], [9.015, 4.751, 21.648], [1.667, 7.673, 17.937], [9.023, 7.473, 21.84], [9.024, 0.751, 23.226], [5.523, 9.999, 21.642], [1.534, 2.932, 16.35], [2.264, 0.133, 14.723], [5.374, 2.458, 18.992], [4.239, 3.82, 15.18], [2.025, 5.999, 23.228], [9.299, 3.678, 17.712], [9.196, 7.754, 17.961], [9.014, 10.0, 21.642], [9.38, 9.872, 12.878], [7.272, 4.707, 23.609], [5.524, 4.751, 21.647], [5.526, 0.75, 23.228], [4.002, 2.709, 17.411], [5.728, 6.3, 19.73], [3.865, 6.222, 20.143], [3.774, 1.895, 23.654], [0.275, 3.336, 22.128], [7.44, 8.895, 18.102], [2.166, 1.46, 19.875], [2.022, 4.747, 21.646], [6.897, 9.085, 16.22], [3.776, 8.585, 22.125], [2.025, 2.22, 21.836], [5.525, 7.472, 21.842], [2.022, 9.996, 21.641], [4.163, 4.775, 16.983], [0.742, 4.097, 17.79], [0.272, 9.955, 23.594], [0.275, 7.147, 23.654], [3.903, 0.642, 19.152], [5.493, 8.057, 18.579], [0.275, 8.584, 22.124], [0.534, 0.351, 19.64], [7.275, 3.341, 22.131], [9.153, 6.669, 19.749], [7.276, 7.149, 23.656], [3.775, 3.336, 22.128], [0.832, 2.903, 19.497], [0.163, 9.376, 18.426], [0.276, 1.896, 23.653], [9.023, 6.001, 23.231], [5.527, 2.223, 21.842], [5.4, 4.539, 18.658], [7.497, 4.493, 17.134], [5.526, 6.0, 23.232], [9.025, 2.224, 21.84], [0.273, 4.705, 23.599], [8.02, 0.94, 14.77], [6.686, 0.719, 16.206], [3.708, 2.923, 20.12], [2.025, 7.47, 21.838], [1.463, 10.223, 17.153], [7.274, 8.59, 22.128], [0.689, 3.721, 14.288], [2.504, 5.158, 18.204], [9.437, 7.094, 15.352], [5.881, 5.714, 16.485], [6.867, 9.567, 12.691], [1.68, 0.793, 12.475], [1.298, 8.143, 15.451], [5.325, 7.476, 15.192], [4.931, 0.801, 15.492], [6.751, 2.564, 17.159], [9.037, 1.863, 19.258], [6.275, 0.158, 18.433], [2.797, 2.471, 13.696], [8.269, 5.154, 15.452], [7.592, 5.147, 13.181], [0.285, 8.091, 20.067], [4.909, 9.679, 19.554], [3.785, 4.056, 13.374]]}, "structure_after_r2SCAN": {"cell_angstrom": [10.5, 10.5, 29.0], "elements": "O Si O O O O O O O O O O O Si Si Si O O Si Si O O O O Si Si O Si Si O Si O Si O O O O Si O Si Si O O O Si O O O O O Si O O O O O O O Si O Si O Si O O Si Si Si Si O O O Hf O O Hf Hf O O O O O O O O O O O O Hf O O O Hf O Hf O O O O O O Hf O Hf O O Hf Hf Hf O O Hf O O O Hf Hf O O O O Hf O Hf Hf O Hf O Hf O Hf O O Hf Hf O O O Hf O O O Hf Ca O Ca O O Ca O Ca O O Ca O O O Ca O Ti Ti", "tags": "011001110001000011001101111100011001001110000010100101100001111000110011111211222221112122211112112122211122112122221122112121221122211222111212111111111111111111", "positions_angstrom": [[9.02, 7.674, 6.225], [8.328, 8.541, 12.469], [3.283, 6.842, 10.993], [6.569, 7.898, 8.835], [5.704, 0.952, 7.877], [4.308, 6.455, 15.877], [4.998, 6.151, 13.014], [2.671, 1.938, 9.595], [7.184, 9.766, 6.287], [5.627, 4.313, 5.659], [6.888, 3.154, 7.544], [1.376, 3.487, 11.328], [9.786, 10.264, 6.185], [10.114, 6.482, 6.563], [3.222, 9.884, 6.505], [6.782, 3.162, 5.916], [8.206, 7.218, 13.392], [4.721, 8.697, 19.699], [4.653, 4.762, 6.925], [9.652, 3.538, 6.2], [5.735, 6.166, 10.565], [0.898, 6.078, 10.739], [3.261, 10.345, 8.057], [5.92, 2.619, 9.92], [4.772, 6.959, 11.616], [2.283, 6.235, 9.906], [10.968, 1.262, 13.19], [2.11, 9.639, 15.094], [9.175, 4.836, 8.822], [6.327, 1.685, 5.425], [5.993, 0.391, 6.353], [6.805, 10.086, 10.177], [10.051, 0.159, 13.856], [0.166, 2.249, 6.058], [3.303, 5.57, 6.5], [10.109, 4.822, 12.758], [5.41, 5.811, 7.891], [2.508, 6.942, 6.917], [2.012, 10.067, 10.423], [5.437, 2.49, 11.453], [7.689, 8.871, 9.52], [2.224, 7.022, 8.51], [3.272, 8.268, 6.425], [9.987, 6.098, 8.155], [8.67, 9.215, 6.716], [1.891, 0.118, 5.884], [8.371, 8.191, 10.853], [4.352, 3.371, 7.761], [5.176, 0.86, 11.769], [10.084, 5.055, 5.753], [0.534, 0.724, 6.587], [9.645, 4.261, 10.235], [1.067, 7.062, 6.206], [10.988, 9.771, 14.91], [6.185, 3.318, 12.568], [8.748, 9.251, 8.337], [8.274, 3.358, 5.344], [9.363, 3.619, 7.783], [5.638, 2.512, 8.35], [3.954, 3.308, 11.38], [5.965, 9.921, 11.564], [1.579, 5.792, 16.132], [0.252, 4.699, 11.311], [4.597, 10.316, 5.785], [0.81, 0.624, 8.217], [6.348, 6.304, 9.09], [2.667, 3.346, 10.335], [2.778, 6.901, 16.171], [2.168, 0.381, 9.107], [7.698, 5.417, 9.086], [5.013, 8.596, 11.618], [2.73, 4.706, 9.489], [3.714, 1.783, 15.385], [1.27, 5.651, 19.101], [10.045, 10.355, 17.895], [3.185, 0.712, 22.868], [3.085, 6.614, 19.314], [8.686, 5.806, 18.498], [4.934, 7.111, 23.3], [4.934, 9.918, 23.241], [8.432, 9.92, 23.248], [8.435, 1.862, 23.299], [4.934, 4.669, 23.246], [8.24, 2.803, 19.635], [8.579, 8.216, 19.723], [2.429, 5.05, 13.573], [10.174, 4.716, 21.292], [2.763, 7.732, 17.598], [10.183, 7.437, 21.484], [10.183, 0.715, 22.871], [6.682, 9.964, 21.287], [2.046, 2.769, 16.179], [3.058, 0.002, 14.161], [6.558, 2.394, 18.747], [4.644, 3.697, 15.039], [3.184, 5.963, 22.873], [10.149, 3.588, 17.574], [10.315, 7.83, 17.635], [10.173, 9.964, 21.286], [9.615, 9.452, 12.837], [8.432, 4.671, 23.254], [6.683, 4.715, 21.291], [6.685, 0.714, 22.872], [4.434, 2.524, 17.384], [6.804, 6.295, 19.408], [4.946, 6.192, 19.718], [4.934, 1.859, 23.298], [1.435, 3.3, 21.772], [8.597, 8.936, 17.688], [3.417, 1.942, 19.1], [3.182, 4.711, 21.29], [7.736, 9.133, 15.903], [4.936, 8.549, 21.77], [3.185, 2.185, 21.481], [6.684, 7.436, 21.487], [3.181, 9.96, 21.285], [5.05, 4.676, 16.722], [1.527, 4.186, 17.525], [1.432, 9.919, 23.238], [1.435, 7.111, 23.298], [5.219, 0.741, 19.22], [6.68, 7.993, 18.229], [1.435, 8.548, 21.768], [1.997, 0.492, 19.091], [8.434, 3.305, 21.775], [10.221, 6.802, 19.369], [8.436, 7.113, 23.301], [4.935, 3.3, 21.772], [1.766, 3.1, 19.346], [1.358, 9.474, 18.083], [1.436, 1.86, 23.297], [10.183, 5.965, 22.876], [6.686, 2.187, 21.486], [6.502, 4.542, 18.208], [8.414, 4.418, 16.91], [6.685, 5.964, 22.876], [10.184, 2.188, 21.484], [1.433, 4.669, 23.244], [8.81, 0.891, 14.602], [7.324, 0.664, 15.904], [4.936, 3.154, 19.77], [3.184, 7.434, 21.483], [2.484, 10.251, 16.55], [8.434, 8.554, 21.772], [0.889, 3.282, 14.114], [3.435, 5.096, 17.918], [10.598, 6.493, 14.371], [6.8, 5.39, 15.777], [7.029, 9.549, 12.754], [2.424, 0.781, 12.164], [2.315, 8.006, 15.03], [6.258, 7.445, 14.916], [5.527, 0.818, 15.31], [7.444, 2.555, 16.815], [10.252, 1.802, 19.061], [7.356, 0.187, 18.036], [3.112, 2.535, 13.601], [9.376, 4.826, 15.254], [7.751, 4.848, 13.491], [1.426, 8.161, 19.715], [6.11, 9.667, 19.298], [3.921, 4.274, 13.375]]}, "run_times": ["melt and quench of 2 cells with the learned potential PET-MAD, 64 runs (162 atoms): 3,599 to 6,695 s each on 4 vCPUs (AMD EPYC, Intel Xeon).", "r²SCAN relaxation, 128 runs (162 atoms): 122 to 796 s each on 16 vCPUs (AMD EPYC, Intel Xeon).", "HSE06 single point, 4 runs (162 atoms): 448 to 781 s each on 16 vCPUs (AMD EPYC, Intel Xeon)."]}